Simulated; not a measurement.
{"formula": "LiMnVF6", "space_group": "P4_2nm", "property": "a calculation that gave no result", "of": {"calculation": "piezoelectricity"}, "method": {"name": "piezoelectricity, for the crystal as relaxed in r²SCAN+U (U = 1.7 eV on Mn and 1 eV on V)", "program": "dft"}, "notes": ["The remaining notes are on the crystal's structure and ground state.", "A real form can lie above another if it is made at high pressure or temperature. DFT can also misrank two forms, as r²SCAN puts rutile above anatase, and hcp Co above bcc.", "In our tests on five chlorides and bromides, the gap in r²SCAN with a U was up to 1.5 eV too narrow. We have tested no fluoride, whose gap may be several eV too narrow.", "r²SCAN+U can choose the wrong magnetic order, or give one to a crystal that really has none."], "structure": {"cell": {"a": 4.722, "c": 9.403}, "sites": [["Li", "2a", 0, 0, 0], ["Mn", "2a", 0, 0, 0.334], ["V", "2a", 0, 0, 0.6678], ["F", "4c", 0.1885, 0.1885, 0.8274], ["F", "4c", 0.1965, 0.1965, 0.5129], ["F", "4c", 0.2108, 0.2108, 0.165]], "relaxed_in": "r²SCAN+U (U = 1.7 eV on Mn and 1 eV on V)", "starting_structure": "a measured one from the Crystallography Open Database"}, "ground_state": {"method": "r²SCAN+U", "program": "dft", "energy_above_hull_meV_per_atom": 8, "magnetic_order": "antiferromagnetic"}, "notes_on_the_results": {"notes": ["Under a small strain the magnetic atoms' orbitals changed their filling, so the response couldn't be followed.", "Perturbation theory here doesn't take r²SCAN+U with spin, so this calculation relaxes the crystal again and works in PBEsol, with its own U on most open d or f shells.", "The remaining notes are on the crystal's structure and ground state.", "The crystal lies 8 meV per atom above another structure of this formula, a measured one (COD 4030184) in space group P321."]}, "run_times": {"this_calculation": ["PBEsol+U single point, 5 runs (18 atoms, spin-polarised): from 17 s (32 k-points, light settings) to 95 s (192 k-points) on 4 vCPUs (Intel Xeon), summing to 3.5 min.", "PBEsol+U search for the lowest filling of the orbitals, 2 runs (18 atoms, 18 k-points, spin-polarised, light settings): 10 to 50 s each on 4 vCPUs.", "PBEsol+U relaxation (18 atoms, 75 k-points, spin-polarised, 4 steps): 38 s on 16 vCPUs (Intel Xeon).", "PBEsol+U single point with band energies, 2 runs (18 atoms, 192 k-points, spin-polarised): 41 s (bands at 32 k-points) and 52 s (bands at 68 k-points) on 16 vCPUs.", "PBEsol+U DFPT Γ-point phonons, permittivity and Born charges with their ground state (18 atoms, 64 k-points, 64-point k-mesh for the field's response in a reduced basis, spin-polarised): 29 min on 16 vCPUs (Intel Xeon).", "PBEsol+U single point with Berry-phase polarisation, 3 runs (18 atoms, 196 k-points, spin-polarised): 62 s to 2.8 min each on 16 vCPUs (Intel Xeon), summing to 5.7 min.", "Together these used 10 vCPU-hours."]}}